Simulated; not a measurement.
{"formula": "Ba3In2O6", "space_group": "I4/mmm", "property": "spin–orbit splittings at the band edges", "method": {"name": "r²SCAN with spin–orbit coupling", "program": "dft", "known_error": "In our tests on 11 semiconductors with no atom heavier than tellurium, r²SCAN's split-off energies were typically 5% under the measured ones (in Carrier and Wei, arXiv:cond-mat/0403409), while its gaps are usually too narrow, and its spin splittings have had only one test against measurement (Sakano et al., arXiv:1205.3005)."}, "notes": ["The bands, and so the gap, were made self-consistent with spin–orbit coupling, with no atom moved.", "The crystal has an inversion, which with time reversal keeps every level twofold, so no band's spins are split.", "Coordinates of k are in the reciprocal axes of the conventional cell.", "The remaining notes are on the crystal's structure and ground state.", "The gap of an oxide of Zn, Cd, In or tetravalent Sn in r²SCAN is often half the real one."], "structure": {"cell": {"a": 4.203, "c": 21.652}, "sites": [["Ba", "2a", 0, 0, 0], ["Ba", "4e", 0, 0, 0.1831], ["In", "4e", 0, 0, 0.3977], ["O", "4e", 0, 0, 0.3016], ["O", "8g", 0, 0.5, 0.084]], "relaxed_in": "r²SCAN", "starting_structure": "a measured one from the Crystallography Open Database"}, "values": {"r²SCAN_gap_without_the_coupling_eV": 1.36, "r²SCAN_gap_with_the_coupling_eV": 1.36, "valence_top_at": "near k = (0.5, 0.5, 0.03)", "conduction_bottom_at": "Γ", "valence_spin_splitting_meV": 0, "valence_spin_splitting_coefficient_α_eV_Å": 0, "conduction_spin_splitting_meV": 0, "conduction_spin_splitting_coefficient_α_eV_Å": 0}, "measured": ["Measured: band gap 2.8 eV (tetragonal, powder)."], "ground_state": {"method": "r²SCAN", "program": "dft", "energy_above_hull_meV_per_atom": 0, "magnetic_order": "none"}, "notes_on_the_results": {"notes": ["Without the coupling, neither edge is a threefold level that lies clear of the other bands, so no split-off energy is given."]}, "run_times": {"this_property": ["r²SCAN+SOC single point with band energies (11 atoms, 64 k-points, with a search for the band edges): 74 s on 16 vCPUs (Intel Xeon)."]}}